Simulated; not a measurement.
{"formula": "Y12ScC7", "space_group": "R-3", "property": "magnetic moments under pressure", "method": {"name": "r²SCAN, from cells of slightly less and more volume with the shape and atoms relaxed, at 0 K", "program": "dft", "known_error": "In our tests of r²SCAN on three strongly magnetic metals, the net moment's fall with pressure was within 12% of the measured one in two of them, but three times too small in YFe₂, and in 29 crystals whose d ln m/d ln V was 1 or more, another meta-GGA found no magnetic order in half, and typically differed by a factor of two in the rest."}, "caution": "The crystal's structure or ground state is in some doubt; see the notes after the results.", "values": {"log_moment_slope_with_log_volume": -0.6, "hydrostatic_bulk_modulus_GPa": 74.0}, "structure": {"cell": {"a": 13.069, "c": 8.795}, "sites": [["Y", "18f", 0.0331, 0.4453, 0.6581], ["Y", "18f", 0.0494, 0.884, 0.3223], ["Sc", "3a", 0, 0, 0], ["C", "3b", 0, 0, 0.5], ["C", "18f", 0.0534, 0.8723, 0.8341]], "relaxed_in": "r²SCAN", "starting_structure": "a calculated one from the Alexandria database"}, "ground_state": {"method": "r²SCAN", "program": "dft", "energy_above_hull_meV_per_atom": 69, "magnetic_order": "ferromagnetic", "kind_of_order_is_decided_in_this_method": false}, "notes_on_the_results": {"notes": ["With 2% less and more volume (steps of 0.02 in ln V), and the shape and atoms relaxed, in the same magnetic order, the pressure changes by +1.53 and −1.43 GPa, which is a bulk modulus of 74.0 GPa. Each 1% of volume changes a by 0.34% and c by 0.31%.", "The integral of the spin density's size, which is 0.08 μB per atom, changes by +1.09% when squeezed and by −1.31% when stretched, so d ln m/d ln V is −0.60. The net moment changes by +0.043 and −0.044 μB per formula unit.", "The remaining notes are on the crystal's structure and ground state.", "The magnetic order is undecided, since the lowest states are too close to rank with confidence. DFT often gives a metal weak moments that the real one lacks, so this one's may not be real."]}, "run_times": {"this_property": ["r²SCAN relaxation in a fixed cell, 5 runs (20 atoms, 6×6×6 k-mesh, spin-polarised): from 51 s (2 steps) to 3.0 min (4 steps) on 16 vCPUs (Intel Xeon), summing to 7.5 min."]}}